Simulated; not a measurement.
{"formula": "Ag2AlF5", "space_group": "Immm", "property": "Seebeck coefficient against doping and temperature", "of": {"carriers": "electrons"}, "method": {"name": "Boltzmann equation at a constant relaxation time, on HSE06's bands with spin–orbit coupling, as our own script fitted them to its levels and r²SCAN's", "program": "The DFT code and BoltzTraP2 26.3.1", "known_error": "In our only tests with gaps over 1 eV in r²SCAN, on three oxides and TiCoSb, whose gaps reach 2.2 eV, it fell short of all 14 measured coefficients, typically by a third."}, "notes": ["BoltzTraP2 interpolated the bands from 127 k-points that symmetry leaves distinct, and misses further points near the edges by about 1 meV.", "Each mass is that of one parabolic band with as many electrons and the same conductivity or Seebeck coefficient.", "The values without an axis are for grains of all orientations side by side.", "While one sign of carrier conducts, the coefficient depends on how the relaxation time changes with energy, and not on its length. The second set of values has scattering in proportion to the density of states, which in doped crystals missed measurements by more, nearly always falling short, and sometimes had the wrong sign.", "The highest power factor is sought among the dopings of 10¹⁷ to 10²¹ per cm³ that give the coefficient the carriers' own sign, and leave the Fermi level within 0.5 eV of the gap.", "Doping only moves the Fermi level in the static crystal's bands, which is crude at 10²¹ per cm³. Phonon drag and polarons are left out, and whether the crystal can be so doped or so heated isn't calculated.", "The remaining notes are on the crystal's structure and ground state.", "r²SCAN puts Cu's and Ag's filled d levels too high, so such a compound's gap is typically 1 to 2 eV too narrow, and can close."], "caution": "Some of these results are doubtful; see the notes after them.", "structure": {"cell": {"a": 3.689, "b": 5.639, "c": 9.931}, "sites": [["Ag", "4i", 0, 0, 0.3527], ["Al", "2a", 0, 0, 0], ["F", "2b", 0, 0.5, 0.5], ["F", "8l", 0, 0.2247, 0.128]], "relaxed_in": "r²SCAN", "starting_structure": "a calculated one from the Alexandria database"}, "values": {"net_doping_per_cm3": [1e+18, 1e+19, 1e+20, 1e+21], "seebeck_coefficient_microvolt_per_K": {"300 K": [-424, -232, -79, null], "600 K": [-514, -318, -139, null], "900 K": [-567, -370, -183, null]}, "seebeck_coefficient_with_scattering_by_density_of_states_microvolt_per_K": {"300 K": [-375, -188, -53, null], "600 K": [-466, -272, -102, null], "900 K": [-519, -322, -140, null]}, "seebeck_coefficient_by_axis_microvolt_per_K": {"a": {"300 K": [-424, -232, -79, null], "600 K": [-514, -318, -139, null], "900 K": [-567, -370, -183, null]}, "b": {"300 K": [-424, -232, -78, null], "600 K": [-514, -318, -139, null], "900 K": [-567, -370, -182, null]}, "c": {"300 K": [-424, -232, -79, null], "600 K": [-515, -318, -140, null], "900 K": [-568, -371, -184, null]}}, "conductivity_over_relaxation_time_1e18_per_ohm_m_s": {"300 K": [0.048, 0.48, 4.7, null], "600 K": [0.047, 0.47, 4.6, null], "900 K": [0.046, 0.46, 4.6, null]}, "conductivity_over_relaxation_time_by_axis_1e18_per_ohm_m_s": {"a": {"300 K": [0.053, 0.53, 5.2, null], "600 K": [0.052, 0.52, 5.1, null], "900 K": [0.051, 0.51, 5.0, null]}, "b": {"300 K": [0.053, 0.53, 5.2, null], "600 K": [0.052, 0.52, 5.1, null], "900 K": [0.051, 0.51, 5.0, null]}, "c": {"300 K": [0.038, 0.38, 3.7, null], "600 K": [0.038, 0.37, 3.7, null], "900 K": [0.037, 0.37, 3.6, null]}}, "fermi_level_above_the_conduction_band_bottom_eV": {"300 K": [-0.06, 0.0, 0.13, null], "600 K": [-0.18, -0.06, 0.11, null], "900 K": [-0.32, -0.13, 0.08, null]}, "conductivity_mass_in_electron_masses": {"300 K": [0.58, 0.59, 0.6, null], "600 K": [0.6, 0.6, 0.61, null], "900 K": [0.61, 0.61, 0.62, null]}, "seebeck_mass_in_electron_masses": {"300 K": [0.58, 0.58, 0.59, null], "600 K": [0.59, 0.59, 0.59, null], "900 K": [0.59, 0.59, 0.59, null]}, "highest_power_factor_over_relaxation_time_1e10_W_per_m_K2_s": {"300 K": 3.2, "600 K": 9.0, "900 K": 16}, "doping_at_that_power_factor_per_cm3": {"300 K": 4e+19, "600 K": 1e+20, "900 K": 2e+20}, "seebeck_coefficient_at_that_power_factor_microvolt_per_K": {"300 K": -130, "600 K": -132, "900 K": -135}, "gap_of_these_bands_eV": 3.49}, "ground_state": {"method": "r²SCAN", "program": "dft", "energy_above_hull_meV_per_atom": 0, "magnetic_order": "none"}, "notes_on_the_results": {"notes": ["The bands are r²SCAN's, corrected by a fit to HSE06's own levels at 60 k-points. Near the edges the fit misses a point that is left out of it by about 5 meV, on average.", "The bands have a gap of 3.49 eV, against a gap of 1.95 eV in r²SCAN with spin–orbit coupling.", "Within 0.3 eV of their bottom, the conduction bands have minima at Γ (one valley).", "A null Seebeck coefficient at one doping is where the Fermi level would lie over 0.5 eV beyond the gap, which wasn't calculated."]}, "run_times": {"this_property": ["r²SCAN+SOC single point with band energies, 2 runs (8 atoms, 96 k-points): 10 s (bands at 67 k-points) and 11 s (bands at 77 k-points) on 16 vCPUs (AMD EPYC).", "r²SCAN+SOC single point with band energies, 2 runs (8 atoms, 96 k-points): 15 s (bands at 23 k-points) and 16 s (bands at 15 k-points) on 4 vCPUs (AMD EPYC).", "Gaussian-process model of a hybrid's correction to the bands, 3 runs: 1 to 2 s each on 4 vCPUs (AMD EPYC), summing to 4 s.", "HSE06+SOC single point with band energies, 2 runs (8 atoms, 48 k-points, light settings): 34 s (bands at 25 k-points) and 34 s (bands at 20 k-points) on 16 vCPUs (AMD EPYC).", "BoltzTraP2, band interpolation and Boltzmann transport (8 atoms, 7 bands, 127 irreducible k-points): 9 s on 4 vCPUs (AMD EPYC).", "BoltzTraP2, band interpolation and search for valleys (8 atoms, 7 bands, 127 irreducible k-points): 5 s on 4 vCPUs (AMD EPYC).", "Together these used 27 vCPU-minutes."]}}